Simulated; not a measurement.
{"formula": "La3CuN3", "space_group": "P4/mmm", "property": "surface energy and work function", "of": {"face": "(1 0 0)", "termination": "half a plane of La2N, with LaCuN2 at 1.89 Å beneath it as cut"}, "method": {"name": "r²SCAN on a slab", "program": "dft", "known_error": "In our r²SCAN tests, work functions were 0.2 eV too low on average and up to 0.7 (37 faces of 16 crystals), and five elements' mean surface energies within 21% of measurement; compounds' are untested."}, "notes": ["The surface stress is rough: in our test on one face of a metal, it went from 0.8 to 1.9 N/m with the mesh and the thickness.", "The cut leaves half of one plane on each side, and a face that ends in a whole plane can have very different values.", "The cut breaks 30.4 La–La (3.67 to 3.77 Å), 18.2 La–N (2.67 Å) and 12.2 La–Cu (3.24 Å) bonds per nm², for the two new faces together.", "The slab is bare and stoichiometric. A learned potential (PET-OMat) chose its cut and starting positions, from which r²SCAN relaxed it. A reconstruction may have been missed, and no other thickness was tried."], "caution": "Some of these results are doubtful; see the notes after them.", "structure": {"cell": {"a": 3.771, "c": 8.725}, "sites": [["La", "1a", 0, 0, 0], ["La", "2h", 0.5, 0.5, 0.2898], ["Cu", "1b", 0, 0, 0.5], ["N", "1c", 0.5, 0.5, 0], ["N", "2g", 0, 0, 0.2854]], "relaxed_in": "r²SCAN", "starting_structure": "a calculated one from the Alexandria database", "slab": {"atoms": 56, "thickness_A": 15.1, "surface_cell": {"a": 7.54, "b": 9.51, "gamma": 66.6}}}, "values": {"surface_energy_J_per_m2": 1.09, "work_function_eV": 1.95, "tensile_surface_stress_averaged_over_directions_N_per_m": 0.7, "outer_atoms_move_out_from_slab_middle_A": {"La": -0.22, "N": -0.41}}, "ground_state": {"method": "r²SCAN", "program": "dft", "energy_above_hull_meV_per_atom": 28, "magnetic_order": "none"}, "notes_on_the_results": {"notes": ["Those differ slightly, which adds to the error of any difference between the runs, and can by itself fail a check."]}, "run_times": {"this_property": ["The learned potential PET-OMat, first guess at the structure, which DFT may not use (7 atoms): 7 s on 4 vCPUs (AMD EPYC).", "The learned potential PET-OMat, screening and relaxations of candidate slabs, 3 runs (at most 112 atoms): from 41 s (1 face) to 5.0 min (14 faces) on 16 vCPUs (AMD EPYC), summing to 7.0 min.", "r²SCAN relaxation in a fixed cell, 2 runs (cell with vacuum): 44 s (28 atoms, 35 k-points, 5 steps) and 51 s (56 atoms, 25 k-points, 6 steps) on 16 vCPUs.", "r²SCAN single point, 3 runs: from 16 s (14 atoms, 1,152 k-points) to 37 s (28 atoms, 77 k-points, cell with vacuum) on 16 vCPUs, summing to 75 s.", "r²SCAN single point (7 atoms, 1,925 k-points): 1.8 min on 4 vCPUs (Intel Xeon).", "r²SCAN relaxation in a fixed cell (28 atoms, 50 k-points, cell with vacuum, 7 steps): 4.5 min on 16 vCPUs (AMD EPYC).", "r²SCAN single point, 2 runs (cell with vacuum): 2.3 min (28 atoms, 120 k-points) and 3.1 min (56 atoms, 64 k-points) on 16 vCPUs (AMD EPYC).", "Together these used 5.4 vCPU-hours.", "These runs were for 3 cuts of its faces together."]}}